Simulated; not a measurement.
{"formula": "RbLiBr2", "space_group": "Cmcm", "property": "phonon spectrum", "method": {"name": "harmonic phonons by finite displacements in r²SCAN+rVV10", "program": "Our DFT code for the forces and phonopy 4.13 for the interpolation, with our own scripts for the force constants and sums", "known_error": "In our tests of r²SCAN, 11 of 136 crystals with a measured structure had an imaginary mode, and in 7 crystals whose lowest mode was at 20i to 73i cm⁻¹, VASP's lay within 9 cm⁻¹ of it."}, "notes": ["The LO–TO splitting is from Born charges and ε∞ found by perturbation theory in our DFT code with r²SCAN.", "The optical frequencies at Γ are without the shift of the longitudinal modes.", "The zone's boundary is listed only where a wave doubles the cell.", "A negative frequency is an imaginary one.", "Wavevectors q are in the reciprocal axes of the conventional cell. After ≡ comes the shortest equivalent one.", "The remaining notes are on the crystal's structure and ground state.", "The gap of a halide in r²SCAN+rVV10 is typically 25 to 35% too narrow, by our tests."], "caution": "Some of these results are doubtful; see the notes after them.", "structure": {"cell": {"a": 4.334, "b": 15.041, "c": 7.524}, "sites": [["Rb", "4c", 0, 0.3733, 0.25], ["Li", "4c", 0, 0.1083, 0.25], ["Br", "4a", 0, 0, 0], ["Br", "4c", 0, 0.6962, 0.25]], "relaxed_in": "r²SCAN+rVV10", "starting_structure": "a measured one from the Crystallography Open Database"}, "values": {"has_imaginary_modes": null, "highest_frequency_cm-1": 372, "optical_frequencies_at_gamma_cm-1": [-7, 46, 57, 62, 62, 66, 68, 78, 79, 87, 89, 92, 97, 104, 131, 278, 284, 299, 326, 336, 360], "highest_longitudinal_frequency_at_gamma_cm-1": 372, "frequencies_at_zone_boundary_cm-1": {"q = (1, 0, 0) ≡ (0, 1, 0)": [2, 27, 31, 41, 50, 52, 57, 59, 61, 62, 63, 81, 82, 88, 93, 112, 116, 134, 279, 284, 299, 327, 365, 367], "q = (1/2, 1/2, 0)": [20, 39, 42, 45, 52, 59, 66, 72, 73, 75, 77, 86, 92, 99, 101, 110, 112, 134, 302, 312, 318, 323, 326, 332], "q = (0, 0, 1/2)": [25, 25, 34, 34, 40, 40, 64, 64, 68, 68, 86, 86, 89, 89, 101, 101, 113, 113, 281, 281, 332, 332, 344, 344], "q = (1, 0, 1/2) ≡ (0, 1, 1/2)": [28, 28, 43, 43, 48, 48, 57, 57, 65, 65, 83, 83, 88, 88, 106, 106, 114, 114, 281, 281, 319, 319, 353, 353], "q = (1/2, 1/2, 1/2)": [33, 33, 43, 43, 61, 61, 69, 69, 75, 75, 89, 89, 93, 93, 106, 106, 119, 119, 310, 310, 319, 319, 326, 326]}, "dispersion_cm-1": {"(ζ, 0, 0)": {"ζ = 0": [-7, 0, 0, 0, 46, 57, 62, 62, 66, 68, 78, 79, 87, 89, 97, 104, 106, 131, 284, 299, 326, 327, 336, 360], "ζ = 1/4*": [25, 31, 34, 42, 51, 53, 67, 69, 74, 77, 78, 79, 82, 90, 92, 109, 112, 130, 299, 300, 323, 324, 329, 346], "ζ = 1/2*": [21, 38, 46, 47, 52, 52, 66, 71, 75, 77, 80, 86, 92, 95, 103, 110, 112, 133, 302, 312, 318, 323, 326, 332], "ζ = 3/4*": [26, 30, 30, 33, 42, 48, 58, 75, 77, 78, 82, 89, 90, 91, 99, 100, 107, 132, 299, 300, 301, 325, 346, 347], "ζ = 1": [2, 27, 31, 41, 50, 52, 57, 59, 61, 62, 63, 81, 82, 88, 93, 112, 116, 134, 279, 284, 299, 327, 365, 367]}, "(0, ζ, 0)": {"ζ = 0": [-7, 0, 0, 0, 46, 57, 62, 62, 66, 68, 78, 79, 87, 92, 97, 97, 109, 139, 278, 284, 299, 326, 360, 372], "ζ = 1/4": [-5, 6, 13, 16, 45, 57, 61, 62, 64, 68, 79, 79, 87, 92, 93, 100, 111, 138, 279, 285, 299, 327, 360, 371], "ζ = 1/2*": [-3, 14, 24, 33, 42, 54, 58, 60, 62, 64, 80, 81, 85, 88, 92, 105, 114, 137, 277, 286, 299, 327, 361, 371], "ζ = 3/4*": [1, 21, 35, 36, 48, 52, 54, 59, 59, 62, 74, 81, 82, 88, 92, 110, 116, 135, 278, 285, 299, 327, 363, 368], "ζ = 1": [2, 27, 31, 41, 50, 52, 57, 59, 61, 62, 63, 81, 82, 88, 93, 112, 116, 134, 279, 284, 299, 327, 365, 367]}, "(0, 0, ζ)": {"ζ = 0": [0, 0, 0, 31, 46, 57, 62, 62, 66, 68, 78, 79, 89, 92, 97, 102, 104, 131, 278, 284, 326, 336, 336, 360], "ζ = 1/8*": [6, 9, 15, 32, 46, 54, 62, 63, 64, 68, 80, 81, 89, 91, 97, 102, 104, 130, 279, 284, 327, 336, 337, 358], "ζ = 1/4*": [12, 18, 26, 34, 45, 48, 61, 63, 67, 68, 81, 86, 89, 90, 99, 103, 103, 126, 279, 283, 328, 335, 338, 354], "ζ = 3/8*": [18, 26, 28, 37, 41, 43, 62, 65, 68, 69, 84, 88, 88, 89, 101, 102, 106, 120, 280, 282, 330, 334, 340, 349], "ζ = 1/2": [25, 25, 34, 34, 40, 40, 64, 64, 68, 68, 86, 86, 89, 89, 101, 101, 113, 113, 281, 281, 332, 332, 344, 344]}}, "density_of_states": {"bin_width_cm-1": 20, "percent_of_modes": [1, 12, 13, 16, 19, 11, 3, 0, 0, 0, 0, 0, 0, 0, 4, 7, 9, 4, 0], "percent_imaginary": "<0.1"}, "mean_frequency_cm-1": null, "zero_point_energy_meV_per_atom": null, "vibrational_entropy_J_per_K_mol_atoms": null, "isochoric_heat_capacity_J_per_K_mol_atoms": null}, "ground_state": {"method": "r²SCAN+rVV10", "program": "our DFT code", "energy_above_hull_meV_per_atom": 1, "magnetic_order": "none"}, "notes_on_the_results": {"notes": ["The force constants are from frozen waves at 12 distinct wavevectors, on a superlattice that is at least 15 Å across. One more wave was calculated, where the interpolation was imaginary.", "It isn't settled whether any mode is imaginary. The lowest calculated mode is 7i cm⁻¹ at Γ. That mode's stiffness is within the calculation's noise of zero. It has 72% of its kinetic energy on Br and 28% on Rb, and moves the atoms mostly along c. Br moves furthest.", "The sums over the modes don't count as values, since they need every mode to be real, which is in doubt. With every imaginary mode taken as a real one of the same size, the sums over the zone give a mean frequency of 134 cm⁻¹, a zero-point energy of 24.9 meV per atom, and at 298 K an entropy of 44.5 and a heat capacity of 23.6 J/(K·mol of atoms). The lowest gap in the spectrum runs from 139 to 277 cm⁻¹.", "The dispersion's lines are in the reciprocal axes of the conventional cell, and run from Γ up to the wave that doubles the primitive cell. A point with * is interpolated, which is least sure for the lowest branches, and can make a real mode imaginary. At ζ = 0 the longitudinal modes have their shift for that direction. Here the interpolation may well make the lowest modes too soft."]}, "run_times": {"this_property": ["Our DFT code, r²SCAN+rVV10 single point, 40 runs: from 11 s (8 atoms, 48 k-points) to 29 s (16 atoms, 24 k-points) on 4 vCPUs (AMD EPYC), summing to 12 min.", "Our DFT code, r²SCAN+rVV10 single point, 37 runs: from 5 s (24 atoms, 16 k-points) to 45 s (64 atoms, 18 k-points) on 16 vCPUs, summing to 11 min.", "Our DFT code, r²SCAN DFPT permittivity and Born charges with their ground state (8 atoms, 48 k-points, further k-points of its own for the field's response): 10 s on 16 vCPUs (AMD EPYC).", "phonopy, phonon spectrum and thermal properties from given force constants (8 atoms): 2 s on 4 vCPUs (Intel Xeon).", "phonopy, phonon density of states from given force constants (8 atoms): 2 s on 4 vCPUs (Intel Xeon).", "phonopy, phonon dispersion from given force constants (8 atoms): 1 s on 4 vCPUs (Intel Xeon).", "Together these used 3.7 vCPU-hours."]}}